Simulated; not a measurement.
{"formula": "NH3", "space_group": "P2_13", "property": "Bader charges", "method": {"name": "r²SCAN+rVV10, with Bader's analysis of the density", "program": "our DFT code", "known_error": "In our tests on over 100 crystals, our DFT code's and VASP's mean charges of an element differed by 0.01 e in the median, and by about 0.3 e at most, in perchlorates, where our DFT code's match a calculation with all the electrons."}, "notes": ["A Bader charge is not an oxidation state: in a salt it's usually smaller, and in an alloy it also counts how the atoms share the space.", "Our own script averages the atoms' charges, and gives any maximum of the density on a bond between two like atoms of a non-metal or metalloid to those atoms.", "The remaining notes are on the crystal's structure and ground state.", "One of its competing phases is an azide, and r²SCAN makes azides too stable beside N₂. So an azide can seem stable though the real one would release energy by giving off N₂.", "In a crystal of molecules, the gap in r²SCAN+rVV10 was typically 35 to 45% narrower than by G₀W₀ in our tests."], "caution": "The crystal's structure or ground state is in some doubt; see the notes after the results.", "structure": {"cell": {"a": 4.889}, "sites": [["N", "4a", 0.0338, 0.0338, 0.0338], ["H", "12b", -0.1405, 0.1336, 0.9781]], "relaxed_in": "r²SCAN+rVV10", "starting_structure": "a calculated one from the Materials Project"}, "values": {"mean_charges_e": {"N": -1.2, "H": 0.4}, "mean_basin_volumes_Å3": {"N": 18.2, "H": 3.7}}, "ground_state": {"method": "r²SCAN+rVV10", "program": "our DFT code", "energy_above_hull_meV_per_atom": 0, "magnetic_order": "none"}, "notes_on_the_results": {"notes": ["The remaining notes are on the crystal's structure and ground state.", "The crystal's relaxation moved far from the starting structure."]}, "run_times": {"this_property": ["Our DFT code, r²SCAN+rVV10 single point with Bader charges (16 atoms, 432 k-points): 16 s on 4 vCPUs (Intel Xeon)."]}}